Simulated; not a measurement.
{"formula": "Na2S4O6·2H2O", "space_group": "C2", "property": "Seebeck coefficient against doping and temperature", "of": {"carriers": "electrons"}, "method": {"name": "Boltzmann equation at a constant relaxation time, on HSE06's bands with spin–orbit coupling, as our own script fitted them to its levels and r²SCAN's", "program": "The DFT code and BoltzTraP2 26.3.1", "known_error": "In our only tests with gaps over 1 eV in r²SCAN, on three oxides and TiCoSb, whose gaps reach 2.2 eV, it fell short of all 14 measured coefficients, typically by a third."}, "notes": ["BoltzTraP2 interpolated the bands from 428 k-points that symmetry leaves distinct, and misses further points near the edges by about 1 meV.", "Each mass is that of one parabolic band with as many electrons and the same conductivity or Seebeck coefficient.", "While one sign of carrier conducts, the coefficient depends on how the relaxation time changes with energy, and not on its length. The second set of values has scattering in proportion to the density of states, which in doped crystals missed measurements by more, nearly always falling short, and sometimes had the wrong sign.", "The highest power factor is sought among the dopings of 10¹⁷ to 10²¹ per cm³ that give the coefficient the carriers' own sign, and leave the Fermi level within 0.5 eV of the gap.", "Doping only moves the Fermi level in the static crystal's bands, which is crude at 10²¹ per cm³. Phonon drag and polarons are left out, and whether the crystal can be so doped or so heated isn't calculated.", "The remaining notes are on the crystal's structure and ground state.", "The gap in r²SCAN is typically 20 to 30% too narrow, by our tests."], "caution": "Some of these results are doubtful; see the notes after them.", "structure": {"cell": {"a": 14.514, "b": 6.331, "c": 5.42, "beta": 105.7}, "sites": [["Na", "4c", 0.2278, 0, 0.4784], ["H", "4c", 0.086, 0.6464, 0.258], ["H", "4c", 0.0975, 0.6559, 0.5519], ["S", "4c", 0.0234, 0.085, 0.8414], ["S", "4c", 0.1343, 0.3193, 0.9168], ["O", "4c", 0.0892, 0.5271, 0.8836], ["O", "4c", 0.1245, 0.7058, 0.4171], ["O", "4c", 0.1813, 0.2672, 0.7183], ["O", "4c", 0.193, 0.2801, 0.1767]], "relaxed_in": "r²SCAN", "starting_structure": "a calculated one from the Materials Project"}, "values": {"net_doping_per_cm3": [1e+18, 1e+19, 1e+20, 1e+21], "seebeck_coefficient_microvolt_per_K": {"300 K": [-688, -490, -290, -76], "600 K": [-717, -518, -319, -106], "900 K": [-732, -533, -333, -122]}, "seebeck_coefficient_with_scattering_by_density_of_states_microvolt_per_K": {"300 K": [-722, -524, -324, -106], "600 K": [-748, -549, -349, -131], "900 K": [-755, -556, -356, -140]}, "seebeck_coefficient_by_axis_microvolt_per_K": {"best conducting": {"300 K": [-689, -490, -290, -76], "600 K": [-717, -519, -319, -106], "900 K": [-731, -533, -333, -122]}, "second": {"300 K": [-616, -417, -216, -87], "600 K": [-659, -461, -262, -159], "900 K": [-815, -617, -420, -236]}, "third": {"300 K": [-680, -482, -283, -5], "600 K": [-744, -546, -348, -75], "900 K": [-741, -543, -349, -213]}}, "conductivity_over_relaxation_time_1e18_per_ohm_m_s": {"300 K": [0.02, 0.2, 2.0, 19], "600 K": [0.019, 0.19, 1.9, 18], "900 K": [0.018, 0.18, 1.8, 16]}, "conductivity_over_relaxation_time_by_axis_1e18_per_ohm_m_s": {"best conducting": {"300 K": [0.061, 0.6, 6.0, 58], "600 K": [0.057, 0.57, 5.7, 54], "900 K": [0.053, 0.53, 5.3, 49]}, "second": {"300 K": [0.00022, 0.0022, 0.02, 0.1], "600 K": [0.00012, 0.0012, 0.011, 0.12], "900 K": [0.00013, 0.0013, 0.013, 0.16]}, "third": {"300 K": [0.00011, 0.0011, 0.011, 0.08], "600 K": [0.00011, 0.0011, 0.011, 0.068], "900 K": [9.8e-05, 0.00097, 0.0095, 0.078]}}, "fermi_level_above_the_conduction_band_bottom_eV": {"300 K": [-0.16, -0.1, -0.04, 0.06], "600 K": [-0.35, -0.23, -0.11, 0.06], "900 K": [-0.54, -0.37, -0.18, 0.04]}, "conductivity_mass_in_electron_masses": {"300 K": [1.4, 1.4, 1.4, 1.5], "600 K": [1.5, 1.5, 1.5, 1.6], "900 K": [1.6, 1.6, 1.6, 1.7]}, "seebeck_mass_in_electron_masses": {"300 K": [4.5, 4.5, 4.3, 2.6], "600 K": [2.8, 2.8, 2.7, 1.9], "900 K": [2.1, 2.1, 2.1, 1.5]}, "highest_power_factor_over_relaxation_time_1e10_W_per_m_K2_s": {"300 K": 22, "600 K": 28, "900 K": 31}, "doping_at_that_power_factor_per_cm3": {"300 K": 3e+20, "600 K": 4e+20, "900 K": 5e+20}, "seebeck_coefficient_at_that_power_factor_microvolt_per_K": {"300 K": -186, "600 K": -191, "900 K": -192}, "gap_of_these_bands_eV": 4.94}, "ground_state": {"method": "r²SCAN", "program": "dft", "energy_above_hull_meV_per_atom": 40, "magnetic_order": "none"}, "notes_on_the_results": {"notes": ["The bands are r²SCAN's, corrected by a fit to HSE06's own levels at 48 k-points. Near the edges the fit misses a point that is left out of it by about 1 meV, on average.", "The bands have a gap of 4.94 eV, against a gap of 3.99 eV in r²SCAN with spin–orbit coupling.", "Within 0.3 eV of their bottom, the conduction bands have minima at the zone-boundary point k = (0.5, 0.5, −0.5) (one valley). Here k is in the reciprocal axes of the conventional cell. Valleys with a barrier of under 15 meV between them count as one.", "The values without an axis are for grains of all orientations side by side. In so low a symmetry the axes are the conductivity's principal ones, which are found anew at each doping and temperature. It can conduct under 5% as well along the second and along the third as it does at best, so the coefficient there is of little use."]}, "run_times": {"this_property": ["r²SCAN+SOC single point with band energies, 6 runs (18 atoms, 48 k-points): from 12 s (bands at 7 k-points) to 61 s (bands at 132 k-points) on 16 vCPUs (AMD EPYC), summing to 3.8 min.", "Gaussian-process model of a hybrid's correction to the bands, 3 runs: 4 to 5 s each on 4 vCPUs (Intel Xeon), summing to 13 s.", "HSE06+SOC single point with band energies, 2 runs (18 atoms, 16 k-points, light settings): 2.2 min (bands at 18 k-points) and 2.3 min (bands at 23 k-points) on 16 vCPUs (AMD EPYC).", "BoltzTraP2, band interpolation and Boltzmann transport (18 atoms, 12 bands, 428 irreducible k-points): 6 s on 4 vCPUs (Intel Xeon).", "BoltzTraP2, band interpolation and search for valleys (18 atoms, 12 bands, 428 irreducible k-points): 3 s on 4 vCPUs (Intel Xeon).", "Together these used 2.2 vCPU-hours."]}}